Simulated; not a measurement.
{"material": "amorphous Ge₂₃Sb₂₃Ga₁₃Se₄₁", "nominal_atomic_percent": {"Ga": 13.0, "Ge": 23.0, "Sb": 23.0, "Se": 41.0}, "how_its_cells_were_made": "A learned potential (a NEP) cooled 6 melts of about 100 atoms (starting temperature 1200 K) at 0.7 K/ps, under 0.3 GPa, and another, PET-MAD, annealed them. VASP, in r²SCAN+rVV10 without spin, then relaxed each glass's atoms and volume at 0 K. The melts were cooled under a load, which was chosen to bring six trial glasses near their measured densities. So fast a quench leaves more disorder than a real glass has, and the composition may really crystallise or unmix.", "cell": "Number 4 of 6. One cell's values scatter about the glass's.", "atoms_in_the_cell": {"Ga": 13, "Ge": 23, "Sb": 23, "Se": 41}, "structure": {"method": "A learned potential's quench, last relaxed in r²SCAN+rVV10 by our DFT code.", "cubic_cell_side_angstrom": 14.131, "positions_angstrom": {"Ga": [[7.6, 7.69, 2.83], [4.98, 2.66, 12.17], [12.33, 8.33, 13.54], [9.08, 11.23, 3.42], [8.52, 7.2, 12.94], [6.06, 6.93, 6.47], [12.59, 0.63, 1.32], [0.91, 8.01, 7.63], [6.07, 1.67, 2.1], [7.76, 9.36, 9.3], [7.03, 4.22, 10.04], [5.92, 5.18, 1.49], [9.55, 10.77, 11.89]], "Ge": [[13.76, 0.78, 10.91], [13.11, 4.91, 10.21], [9.25, 4.71, 4.08], [5.55, 10.7, 11.63], [5.9, 11.34, 1.67], [1.05, 0.18, 3.79], [0.81, 7.19, 1.47], [9.44, 4.35, 9.3], [7.6, 0.25, 3.36], [9.78, 1.4, 3.53], [2.6, 9.22, 12.92], [11.28, 8.91, 4.94], [1.73, 0.61, 12.21], [10.25, 8.11, 7.24], [0.89, 8.47, 11.31], [0.31, 9.04, 5.5], [13.21, 11.28, 2.54], [3.04, 1.21, 4.93], [3.53, 4.46, 2.17], [2.59, 0.75, 0.39], [10.4, 2.11, 10.01], [10.01, 3.3, 1.86], [13.63, 4.86, 7.72]], "Sb": [[10.65, 1.98, 5.96], [4.19, 0.15, 7.17], [1.59, 3.18, 0.69], [0.89, 5.85, 11.9], [10.76, 6.22, 10.65], [11.13, 0.06, 8.43], [12.8, 14.12, 5.49], [4.31, 8.26, 9.28], [6.93, 12.9, 5.47], [8.6, 0.58, 11.42], [13.15, 5.86, 14.08], [3.62, 11.76, 13.11], [9.58, 5.48, 6.8], [3.53, 5.49, 9.48], [3.72, 8.35, 3.73], [1.92, 9.75, 9.26], [2.58, 2.33, 8.27], [11.77, 4.47, 5.22], [6.98, 1.15, 7.06], [1.91, 6.06, 3.7], [2.13, 12.7, 1.86], [12.45, 12.65, 10.48], [8.38, 13.32, 8.86]], "Se": [[7.41, 11.26, 12.89], [13.63, 12.84, 0.37], [10.94, 9.94, 2.66], [5.63, 4.91, 7.89], [9.42, 12.11, 5.62], [7.52, 7.41, 10.69], [11.45, 13.71, 3.21], [6.69, 7.33, 0.56], [6.09, 6.18, 4.01], [13.1, 7.47, 4.22], [5.69, 4.94, 11.97], [7.0, 9.92, 3.57], [14.03, 9.43, 0.94], [8.17, 12.73, 1.69], [1.95, 5.84, 7.36], [1.65, 2.89, 5.89], [4.23, 8.46, 6.3], [12.39, 2.73, 11.42], [10.7, 12.88, 12.39], [4.99, 0.98, 14.06], [7.74, 8.67, 6.93], [1.87, 10.21, 4.13], [4.72, 8.39, 11.93], [6.26, 1.82, 10.31], [7.45, 3.37, 0.97], [4.54, 12.86, 3.09], [9.92, 10.32, 9.6], [12.87, 7.17, 8.28], [9.97, 9.07, 13.64], [0.38, 0.88, 8.61], [12.92, 9.46, 11.54], [9.79, 6.89, 3.13], [4.59, 2.8, 3.72], [10.88, 1.75, 0.15], [2.51, 12.83, 11.03], [2.65, 2.7, 11.53], [2.97, 7.58, 0.51], [9.77, 5.16, 12.87], [0.04, 2.14, 2.63], [5.94, 11.05, 9.33], [12.73, 10.64, 6.01]]}}, "density": {"method": "The volume that VASP's r²SCAN+rVV10 gave after the learned potential's quench.", "known_error": "It was about 4% under the measured density in 32 chalcogenide glasses and films.", "g_per_cm3": 5.07}, "thermal_conductivity": {"method": "Calculated by the harmonic theory of Allen and Feldman, in r²SCAN+rVV10 without spin, by our plane-wave PAW DFT code. That relaxed the cell's atoms again at its volume, to 0.003 eV/Å, and found its force constants by perturbation theory, at 420 eV and Γ. They were interpolated to 4×4×4 wavevectors. The long-ranged forces of the Born charges are left out in this cell, where the filled and empty levels at that k-point, which may be a defect's, lie within 0.5 eV, and the levels there are smeared by 0.05 eV. A mode's diffusivity sums its couplings to the others by the heat flux, and we gave that sum's delta function a Gaussian's standard deviation of 0.42 meV, which is four spacings of the lower half of the modes. The modes have Bose–Einstein statistics, and the structure is frozen at every temperature. Anharmonicity, the long free paths of sound waves, any electrons' heat and a film's interfaces are left out.", "known_error": "It usually reads low, and it failed its check on changes. For about 35 chalcogenide glasses and films at room temperature, it gave a median of about 0.75 of the measured value, and 0.6 to 1.15 for eight in ten. Most bulk selenides read about 0.7, as did Ge₂Sb₂Te₅, the best-measured film, while one laboratory's films and two Te-rich glasses mostly read high. It followed the changes among bulk Ge–Ga–Se glasses, but among like tellurides it did worse than assuming none. Other temperatures are unchecked, and many such glasses soften or crystallise below 600 K.", "at_300_k_w_per_m_k": 0.186, "along_x_y_and_z_at_300_k_w_per_m_k": [0.219, 0.163, 0.176], "by_temperature_w_per_m_k": {"100 K": 0.168, "150 K": 0.178, "200 K": 0.183, "250 K": 0.185, "300 K": 0.186, "400 K": 0.187, "500 K": 0.188, "600 K": 0.188}}, "run_times": ["r²SCAN+rVV10 relaxation, perturbation theory and Allen–Feldman sums in our DFT code (100 atoms): 3,416 s on 16 vCPUs (AMD EPYC)."]}